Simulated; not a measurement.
{"formula": "CsEuZnTe3", "space_group": "Cmcm", "property": "magnetic ground state among collinear orders", "method": {"name": "r²SCAN+rVV10", "program": "dft", "known_error": "On compounds whose moments are Eu's in our tests, it told rightly whether a magnet has a net moment or is an antiferromagnet in 40 of 65, gave a net moment to 25 of the 51 antiferromagnets, and gave moments to all 6 that have no magnetic order. Its competing phases and elements may have used any of our builds. Put on one zero, their energies agreed within 0.13 meV per atom in nine of ten, but about one magnetic run in fifty ended in another state."}, "notes": ["The moments are spins alone, and a site's is that within a sphere whose radius is about 0.4 of its atom's shortest bond.", "A label such as Te1 counts that element's sites, in the structure's order.", "The values with spin–orbit coupling rest on a further run, with no atom moved and the spins started along c. All the others leave it out.", "r²SCAN puts Eu's filled 4f levels too high, which narrows the gap of a compound of divalent Eu or closes it, and its volume can be 5% too small."], "caution": "Some of these results are doubtful; see the notes after them.", "values": {"magnetic_order": "antiferromagnetic", "kind_of_order_is_decided_in_this_method": false, "net_moment_μB_per_formula_unit": 0.0, "site_moments_μB": {"Eu": [6.57, -6.57], "Te1": [0.07, -0.07], "Te2": [0.12, -0.12]}, "with_spin_orbit": {"sizes_of_spin_moments_μB": {"Eu": 6.55}}, "without_it_on_the_same_k_points": {"sizes_of_spin_moments_μB": {"Eu": 6.56}}, "list_of_orders": [{"order": "the ground state's order (spins opposed in none of the Eu–Eu pairs at 4.43 Å, none at 6.00 Å and all at 8.61 Å)", "energy_meV_per_magnetic_atom": -1.3}, {"order": "parallel spins", "energy_meV_per_magnetic_atom": 0}, {"order": "spins opposed in none of the Eu–Eu pairs at 4.43 Å, half at 6.00 Å and all at 8.61 Å", "energy_meV_per_magnetic_atom": 3.5}, {"order": "spins opposed in none of the Eu–Eu pairs at 4.43 Å, half at 6.00 Å and none at 8.61 Å", "energy_meV_per_magnetic_atom": 4.0}, {"order": "spins opposed in none of the Eu–Eu pairs at 4.43 Å, all at 6.00 Å and all at 8.61 Å", "energy_meV_per_magnetic_atom": 7.9}]}, "structure": {"cell": {"a": 4.444, "b": 16.585, "c": 11.994}, "sites": [["Cs", "4c", 0, 0.2601, 0.25], ["Eu", "4a", 0, 0, 0], ["Zn", "4c", 0, 0.5433, 0.25], ["Te", "4c", 0, 0.9456, 0.25], ["Te", "8f", 0, 0.3727, 0.5629]], "relaxed_in": "r²SCAN+rVV10", "starting_structure": "a calculated one, made by putting other elements into a structure from the Materials Project or the Crystallography Open Database and relaxing it with the learned potential PET-OMat"}, "ground_state": {"method": "r²SCAN+rVV10", "program": "dft", "energy_above_hull_meV_per_atom": 33}, "notes_on_the_results": {"notes": ["By their coarse meshes of k-points, the list's energies can be several meV off.", "The magnetic order is undecided, since the lowest states are too close to rank with confidence. One of them has a net moment of 6.1 μB per formula unit, and the values are for another. Spins are parallel out to 7.46 Å, and opposed in all of the Eu–Eu pairs at 8.58 Å and in none at 8.89 Å. The spins form alternating (010) layers, 8.3 Å apart. The pairs that Te bridges at over 140° are Eu–Te–Eu at 6.00 Å (147°), all parallel.", "This is the lowest state found from ten collinear starts. The list's distances and energies, per Eu, are from rougher runs with fewer k-points, on the structure relaxed from parallel spins. With the two compared states relaxed and with the full k-points, this state lies 1.9 meV per Eu below parallel spins. The list leaves out further states, from +8.0 up.", "r²SCAN+rVV10 can choose the wrong magnetic order in a metal."]}}